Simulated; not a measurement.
{"step": "AlH2(acac)* → AlH2* + acac*", "abbreviations": {"acac": "acetylacetonate, C5H7O2"}, "face": "Pt(111)", "about": "Part of a network of reactions for the thermal atomic layer deposition of Pt on itself. The slab was cut from the crystal at rev-vdW-DF2's lattice (a = 3.954 Å), and is 6.8 Å thick, with its lowest 50% of atoms held. In rev-vdW-DF2's tests of this slab with Cl, CO and an adatom, a finer k-mesh than the energies' moved an energy of adsorption by up to 0.02 eV (1.5%), a wider cell (where the site was the same) by 0.03 eV (1.7%), and more held layers by 0.04 eV (2.7%), where the percentages are of those energies' mean size.", "method": "Plane-wave PAW DFT in our DFT code. rev-vdW-DF2 made the structures and vibrations, from starts that learned potentials proposed, and r²SCAN+rVV10, optB88-vdW and RPBE are single points on those structures. optB88-vdW is close kin to rev-vdW-DF2, so their agreement shows little, and RPBE has no dispersion, so it binds large fragments too weakly. A star marks what is adsorbed. Each fragment is alone in its cell on a clean face, where a film that grows is crowded and rough. Energies are electronic, with no zero-point energy unless they say so. The slab is Pt76, with its lowest 38 atoms held, in a cell of 1.29 nm² by 25 Å, with a dipole correction. Its k-mesh is 2×2 shifted for structures and 3×3 shifted for energies, which are extrapolated from a Gaussian smearing of 0.2 eV. Each energy had a search for lower electronic states. rev-vdW-DF2's also tested for a magnet, and the other methods have spin only where it found one. Wavenumbers are with the slab held still, so by the reduced mass the stretch of a bond to one of its atoms is too low, by up to about half where that atom is much the lighter. Reactants and products are each at their lowest found, and apart, from runs that aren't among those timed here. Free molecules and solids were relaxed in rev-vdW-DF2 too, in cells and meshes of their own, and each method has one cutoff for them and the slab. Atoms count as bonded within 1.22 times the sum of their covalent radii plus 0.1 Å, and hollows of different stacking aren't told apart.", "search": "The learned potential PET-MAD began 64 scans, and refined the lowest. Another learned potential climbed from 32 copies of the lowest tops. DFT tried 3 of the lowest paths, and a lower one may exist. Moves between sites and conformers are taken to be faster than the step. One calculator jumped between all these structures, which is the likely cause of any warning on its trajectory's energy.", "known_errors": ["Against 15 barriers of small molecules on Ru, Rh, Ir and NiAl, derived from measurements (three are those of functionals that match molecular beams, one of them RPBE), the mean absolute error was 0.41 eV (46% of the mean size) in rev-vdW-DF2, 0.50 (55%) in r²SCAN+rVV10, 0.35 (39%) in optB88-vdW and 0.16 (18%) in RPBE. On average rev-vdW-DF2 put the 7 from the gas 0.56 eV (77%) too low, the 5 splittings on the surface 0.29 eV (31%) too low and the 3 recombinations 0.28 eV (22%) too high. In rev-vdW-DF2, 29 differences between them of over 0.2 eV (0.87 on average) were 58% off, and 86% had the right sign. So rev-vdW-DF2 missed our pass mark (0.2 eV and 25%, with differences under 50% off and 85% right in sign). RPBE met it. Trends between faces are barely tested. No measured case had a halogen, a precursor or a large ligand, or was on Mo or a silicide.", "In all 26 whole reactions that were checked against tabulated enthalpies (of metal halides, carbonyls and RuO₄), all four methods put the way from the gaseous precursor to the film too far uphill, by a mean 1.6 to 1.9 eV a molecule (47% to 57% of the mean size). Their spread doesn't show this error, and how it's shared among the steps is unknown.", "A random 162 steps were searched again on PET-MAD alone, about three times as hard and from another seed. In rev-vdW-DF2 its top was over 0.1 eV lower (about 14% of a typical barrier) in 24, and that much higher in 11. Only 10 of the lower ones were converged saddles that lead to the products, and those were at most 0.5 eV lower.", "As a test of the program alone, VASP made r²SCAN+rVV10 single points on the same structures for 1099 steps of smaller fragments without spin. Its barriers differed from our DFT code's by a mean 0.004 eV (0.6% of their mean size), and by at most 0.03."], "outcome": "On the lowest proposed path DFT couldn't converge this step's saddle, so the barrier is only an estimate, which may be too high or too low. The top is no stationary point: DFT relaxed it with its reacting coordinates held where PET-MAD's path was highest, and with springs on any other bond within the adsorbate that was about to part. ", "reaction_energy_eV": {"rev-vdW-DF2": -1.12, "r²SCAN+rVV10": -1.5, "optB88-vdW": -0.82, "RPBE": -0.65, "range": "0.85 eV, 83% of their mean size (0.68 eV without RPBE)", "signs": "agree"}, "in_rev-vdW-DF2": {"apart": {"AlH2(acac)*": "C to 1 Pt (×2)", "AlH2*": "Al to 3 Pt; H to 1 Pt (×2)", "acac*": "O to 1 Pt (×2); C to 1 Pt (×2)"}, "at_the_top": {"bonds_to_the_slab_Å": {"C6–Pt(s)": [2.17], "C8–Pt(s)": [2.07]}, "own_bonds_Å": {"C2–C6": 1.52, "Al1–O7": 1.85, "C6–O7": 1.34, "C6–C8": 1.55, "C8–H9": 1.14, "C8–C10": 1.48, "C10–C11": 1.48, "Al1–O15": 1.93, "C10–O15": 1.27, "Al1–H16": 1.62, "Al1–H17": 1.58}, "bader_charge_e": 0.08, "bader_charges_e": {"Al1": 2.33, "C2": 0.02, "C6": 0.62, "O7": -1.26, "C8": -0.12, "C10": 0.82, "C11": 0.0, "O15": -1.24}, "work_function_eV": {"clean": 5.95, "with_it": 5.39}, "d_band_centre_of_the_bonded_atoms_when_clean_eV": -2.18, "largest_move_of_a_slab_atom_Å": 0.21, "wavenumbers_cm-1": "35 55 68 92 117 149 152 174 223 232 265 320 328 373 387 449 468 492 549 572 608 622 678 722 783 889 915 955 977 1000 1035 1107 1201 1215 1265 1331 1334 1370 1389 1394 1409 1499 1714 1914 2373 2885 2895 2948 2971 3016 3063", "structure_Å": "Al1 0.00 0.00 3.72; C2 1.43 3.45 2.89; H3 2.33 3.86 2.42; H4 0.62 4.19 2.85; H5 1.64 3.24 3.96; C6 0.97 2.15 2.24; O7 -0.11 1.64 2.85; C8 2.09 1.09 1.99; H9 1.48 0.16 1.75; C10 2.69 0.64 3.27; C11 4.14 0.67 3.56; H12 4.65 0.01 2.84; H13 4.54 1.68 3.36; H14 4.35 0.35 4.59; O15 1.88 0.16 4.12; H16 -0.05 -1.22 2.66; H17 -0.82 -0.01 5.06; Pt(s) 0.51 2.52 0.16; Pt(s) 3.09 1.39 0.20"}}, "notes": ["Past the top further bonds part, to give AlH* + acac* + H*, so the path doesn't end at the equation's products, and any backward rate follows only from detailed balance.", "In RPBE the reactant lies above the free molecule at this structure, so that method's rates here mean little.", "No barrier was sought between the gas and its adsorbed state."], "run_times": ["a search for a fragment's poses with the learned potential PET-MAD (93 atoms): 874 s on 16 vCPUs (AMD EPYC).", "a search for a step's saddles with the learned potential PET-MAD (93 atoms): 7,159 s on 16 vCPUs (Intel Xeon).", "rev-vdW-DF2 search for a saddle and its ends in our DFT code, with the learned potential PET-MAD choosing the steps (93 atoms): 6,670 s on 16 vCPUs (AMD EPYC).", "rev-vdW-DF2 relaxation of a slab in our DFT code (76 atoms): 85 s on 16 vCPUs (Intel Xeon).", "rev-vdW-DF2 single point on a slab in our DFT code, with a search for lower electronic states, 3 runs (76 to 93 atoms): 26 to 660 s each on 16 vCPUs (AMD EPYC).", "r²SCAN+rVV10 single point on a slab in our DFT code, with a search for lower electronic states, 2 runs (76 to 93 atoms): 201 to 392 s each on 16 vCPUs (AMD EPYC, Intel Xeon).", "optB88-vdW single point on a slab in our DFT code, with a search for lower electronic states, 2 runs (76 to 93 atoms): 106 to 189 s each on 16 vCPUs (AMD EPYC, Intel Xeon).", "RPBE single point on a slab in our DFT code, with a search for lower electronic states, 2 runs (76 to 93 atoms): 88 to 134 s each on 16 vCPUs (Intel Xeon).", "searches for saddles and their ends with a learned potential, and not DFT (93 atoms): 28 s on one shared H100.", "rev-vdW-DF2 force constants of an adsorbate by finite differences in our DFT code, 3 runs (93 atoms): 577 to 1,214 s each on 16 vCPUs (AMD EPYC)."]}